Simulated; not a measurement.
{"formula": "MgTiPd2Sb2", "space_group": "I-42d", "property": "relaxed structure and formation energy", "method": {"name": "r²SCAN", "program": "dft", "known_error": "On compounds other than oxides and halides in our tests, it missed measured formation enthalpies by 0.06 eV per atom and volumes by 1.6% on average. Its competing phases and elements may have used any of our builds. Put on one zero, their energies agreed within 0.13 meV per atom in nine of ten, but about one magnetic run in fifty ended in another state."}, "notes": ["A learned potential took the relaxation's first steps, and DFT finished it. No distortion of lower symmetry was looked for, except any that an order of spins or orbitals brings, so the crystal may be unstable against one.", "The values with spin–orbit coupling rest on a further run, with no atom moved. All the others leave it out.", "The hull is built from a list of measured and predicted phases of these elements, in the same method. Most of those were relaxed by a learned potential and then loosely by DFT, which in a few left the potential's cell as it was.", "In our tests the cohesive energies of 22 transition metals missed by 0.4 eV per atom on average, and a compound carries its elements' errors in proportion.", "Our list of phases has no other structure of this formula, so none was compared."], "caution": "Some of these results are doubtful; see the notes after them.", "structure": {"cell": {"a": 6.217, "c": 12.524}, "sites": [["Mg", "4a", 0, 0, 0], ["Ti", "4b", 0, 0, 0.5], ["Pd", "8d", 0.267, 0.25, 0.125], ["Sb", "8c", 0, 0, 0.2459]], "relaxed_in": "r²SCAN", "before_relaxation": {"source": "a calculated one from the Open Quantum Materials Database", "space_group": "I-42d", "cell": {"a": 6.242, "c": 12.54}, "sites": [["Mg", "4a", 0, 0, 0], ["Ti", "4b", 0, 0, 0.5], ["Pd", "8d", 0.2656, 0.25, 0.125], ["Sb", "8c", 0, 0, 0.2462]]}}, "values": {"formation_energy_eV_per_atom": -0.722, "energy_above_hull_meV_per_atom": 0, "cohesive_energy_eV_per_atom": 4.0, "band_gap_eV": 0.49, "gap_is_direct": true, "least_direct_gap_eV": 0.49, "density_g_per_cm3": 7.25, "volume_Å3_per_atom": 20.17, "magnetic_order": "none", "formation_energy_with_spin_orbit_eV_per_atom": -0.718, "band_gap_with_spin_orbit_eV": 0.48, "least_direct_gap_with_spin_orbit_eV": 0.48, "dimensions_of_bonding": 3, "is_polar": false, "nearest_neighbours_Å": {"Ti–Pd": 2.64, "Pd–Sb": 2.67, "Mg–Pd": 2.76}, "neighbours": {"Mg": "4 Pd at 2.76 Å and 6 Sb (2 at 3.08 and 4 at 3.11 Å)", "Ti": "4 Pd at 2.64 Å and 6 Sb (4 at 3.11 and 2 at 3.18 Å)", "Pd": "2 Ti at 2.64 Å, 4 Sb (2 at 2.67 and 2 at 2.73 Å) and 2 Mg at 2.76 Å", "Sb": "4 Pd (2 at 2.67 and 2 at 2.73 Å), 3 Mg (1 at 3.08 and 2 at 3.11 Å) and 3 Ti (2 at 3.11 and 1 at 3.18 Å)"}, "lowest_mixture_of_other_formulas": [{"formula": "MgPdSb", "space_group": "F-43m", "share_of_atoms": 0.446, "formation_energy_eV_per_atom": -0.668, "structure_is_from": "the Materials Project"}, {"formula": "Ti3Pd4Sb4", "space_group": "I-42m", "share_of_atoms": 0.446, "formation_energy_eV_per_atom": -0.656, "structure_is_from": "OQMD"}, {"formula": "Ti10PdSb5", "space_group": "I422", "share_of_atoms": 0.072, "formation_energy_eV_per_atom": -0.586, "structure_is_by_analogy": true}, {"formula": "MgPd", "space_group": "Pm-3m", "share_of_atoms": 0.036, "formation_energy_eV_per_atom": -0.717, "structure_is_from": "the Materials Project"}], "energy_above_that_mixture_meV_per_atom": -63}, "notes_on_the_results": {"notes": ["With a gap as narrow as this crystal's, r²SCAN can put the wrong valley lowest, as it does in Ge.", "The formation energy is relative to hcp Mg, ω-Ti (lower in r²SCAN than its usual form), fcc Pd (ferromagnetic in r²SCAN, unlike the real metal; the moments lower that metal by about 10 meV per Pd atom) and rhombohedral Sb.", "The relaxed crystal is itself among the listed phases, one from OQMD.", "No moments survive from a start with parallel spins.", "The band gap is direct, at Γ. The conduction bands are as low at a point near k = (0, 0, 0.62), to within 0.01 eV. Here k is in the reciprocal axes of the conventional cell.", "Without spin–orbit coupling, a narrow gap in r²SCAN of a compound of Sb, Te, Hg or Tl can be too wide as well as too narrow."]}, "run_times": {"relaxation_and_ground_state": ["The learned potential PET-MAD, first guess at the structure, which DFT may not use (12 atoms): 14 s on 4 vCPUs (AMD EPYC).", "r²SCAN single point, 4 runs (12 atoms): from 14 s (75 k-points) to 22 s (6×6×6 k-mesh) on 4 vCPUs (AMD EPYC), summing to 71 s.", "r²SCAN relaxation (12 atoms, 75 k-points, 5 steps): 21 s on 4 vCPUs (AMD EPYC).", "r²SCAN single point with band energies, 2 runs (12 atoms, 5×5×5 k-mesh): 20 s (bands at 9 k-points) and 43 s (bands at 62 k-points) on 4 vCPUs (AMD EPYC).", "r²SCAN+SOC single point with band energies (12 atoms, 75 k-points, bands at 10 k-points): 17 s on 16 vCPUs (AMD EPYC).", "Together these used 16 vCPU-minutes."]}}